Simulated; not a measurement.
{"formula": "DyAl3", "space_group": "R-3m", "property": "plasma frequency and Fermi velocity", "method": {"name": "r²SCAN", "program": "Our DFT code and BoltzTraP2 26.3.1", "known_error": "In our tests on 28 metals, its plasma frequencies missed the measured ones by 13% in the median and were mostly too high, most of all in the magnets Fe and FeSn, at 1.7 and 2.6 times the measured."}, "notes": ["BoltzTraP2 interpolated the bands from 638 irreducible k-points. The sums over the Fermi surface are at 300 K, without spin–orbit coupling. The plasma frequency is Drude's, unscreened. All electrons are taken to have one mean free path λ, which isn't calculated. Correlations that make electrons heavier are left out.", "The remaining notes are on the crystal's structure and ground state.", "Dy is calculated as trivalent, with its 4f electrons held in the core, so their moment and levels are left out. Its PAW file is pslibrary's, regenerated with an added f projector that was set by agreement with VASP."], "structure": {"cell": {"a": 6.154, "c": 21.04}, "sites": [["Dy", "3a", 0, 0, 0], ["Dy", "6c", 0, 0, 0.218], ["Al", "9e", 0.5, 0, 0], ["Al", "18h", 0.1468, 0.8532, 0.5564]], "relaxed_in": "r²SCAN", "starting_structure": "a calculated one from the Materials Project"}, "values": {"plasma_frequency_eV": 4.26, "rms_fermi_velocity_1e5_m_per_s": 6.74, "resistivity_times_mean_free_path_1e-16_ohm_m2": 19.1, "lowest_plasma_frequency_eV": 4.25, "highest_plasma_frequency_eV": 4.27, "resistivity_times_mean_free_path_along_best_axis_1e-16_ohm_m2": 19.0, "resistivity_times_mean_free_path_along_worst_axis_1e-16_ohm_m2": 19.4}, "ground_state": {"method": "r²SCAN", "program": "our DFT code", "energy_above_hull_meV_per_atom": 0, "magnetic_order_without_4f_moments": "none"}, "notes_on_the_results": {"notes": ["The plasma frequency is 4.25 eV in the ab plane and 4.27 along c, with a root mean square of 4.26. On their own k-mesh, these sums have 0.29 states per eV and atom at the Fermi level.", "The resistivity times λ is 19.0 × 10⁻¹⁶ Ω m² in the ab plane and 19.4 along c, with a harmonic mean of 19.1."]}, "run_times": {"this_property": ["Our DFT code, r²SCAN single point with band energies (12 atoms, 200 k-points, bands at 40 k-points): 12 s on 4 vCPUs (AMD EPYC).", "Our DFT code, r²SCAN single point with band energies, 4 runs (12 atoms, 200 k-points): from 10 s (bands at 146 k-points) to 15 s (bands at 638 k-points) on 16 vCPUs (AMD EPYC), summing to 49 s.", "BoltzTraP2, band interpolation and Boltzmann transport, 3 runs (12 atoms): from 4 s (4 bands, 40 irreducible k-points) to 7 s (5 bands, 638 irreducible k-points) on 4 vCPUs (AMD EPYC), summing to 15 s.", "Together these used 15 vCPU-minutes."]}}